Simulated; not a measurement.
{"material": "Cu3Ge", "structure_type": "space group Pmmn", "space_group": "Pmmn (59)", "method": "Plane-wave PAW DFT, on a perfect, fully ordered crystal. r²SCAN, PBEsol and RPBE each relaxed it at 0 K within its space group, and searched its primitive cell for a lower electronic or magnetic state. Each keeps its own lattice. The main method is r²SCAN, whose lattice and moments any further method takes, with no such search. Spin–orbit coupling is left out unless it's named. Each film or square line is a flawless single crystal at 295 K, with the bulk's bands, and with walls that are assumed to scatter every electron diffusely. Grain boundaries, liners, surface states and confinement are left out, so the narrowest widths only show that model's limit. It's solved in the relaxation-time approximation, in which each state takes the transport time of the nearest patch of the Fermi surface in the bulk's full Boltzmann solution for scattering by phonons. A mean is over 192 evenly spread orientations, as for long grains in series.", "lab_check": "This model passed its lab check on elemental metals' films. With diffuse faces the main method differed from 16 measured rises in resistivity of thin single-crystal films, of 6 elemental metals and nearly all from one laboratory, by 39% on average (12 too low), where our limit for passing is 50%, and gave about half of the one magnet's. It differed from 12 less certain values by a factor of 1.5 on average. An earlier study of this model missed a stricter limit on more films. Lines are unchecked. No compound has a firm check.", "conventional_cell_by_method": {"r²SCAN": {"a_A": 4.1694, "b_A": 5.2348, "c_A": 4.5298}, "PBEsol": {"a_A": 4.1581, "b_A": 5.2073, "c_A": 4.5158}, "RPBE": {"a_A": 4.2787, "b_A": 5.3639, "c_A": 4.6488}}, "primitive_cell_in_r²SCAN": {"vectors_A": [[4.1694, 0.0, 0.0], [0.0, 5.2348, 0.0], [0.0, 0.0, 4.5298]], "fractional_sites": [["Cu", 0.0, 0.0, 0.1642], ["Cu", 0.5, 0.5, 0.8358], ["Cu", 0.0, 0.7514, 0.6635], ["Cu", 0.0, 0.2486, 0.6635], ["Cu", 0.5, 0.2514, 0.3365], ["Cu", 0.5, 0.7486, 0.3365], ["Ge", 0.0, 0.5, 0.1752], ["Ge", 0.5, 0.0, 0.8248]]}, "largest_difference_from_a_fuller_solution_on_the_Cartesian_axes_at_5_to_20_nm_percent": {"r²SCAN": 0.7, "PBEsol": 0.7, "RPBE": 0.7}, "widths_nm": [2, 3, 4, 5, 7, 10, 15, 20, 30, 50], "mean_resistivity_uohm_cm": {"r²SCAN": {"bulk": 7.62, "film": [27.9, 21.9, 18.7, 16.6, 14.2, 12.3, 10.7, 9.9, 9.09, 8.46], "line": [54.4, 39.0, 31.3, 26.6, 21.1, 17.0, 13.8, 12.1, 10.5, 9.29]}, "PBEsol": {"bulk": 7.55, "film": [27.8, 21.8, 18.6, 16.6, 14.1, 12.2, 10.6, 9.83, 9.02, 8.39], "line": [54.3, 39.0, 31.2, 26.5, 21.1, 16.9, 13.7, 12.1, 10.5, 9.23]}, "RPBE": {"bulk": 9.62, "film": [31.7, 25.1, 21.6, 19.3, 16.7, 14.6, 12.9, 12.0, 11.2, 10.5], "line": [59.6, 43.2, 34.8, 29.8, 24.0, 19.6, 16.1, 14.4, 12.7, 11.4]}}, "least_and_most_of_the_orientations_tried_in_r²SCAN_uohm_cm": {"film": {"5 nm": [12.4, 22.3], "10 nm": [9.41, 15.8], "20 nm": [7.74, 12.3]}, "line": {"5 nm": [20.4, 33.6], "10 nm": [13.3, 21.3], "20 nm": [9.57, 15.0]}}, "by_top_face_in_r²SCAN_uohm_cm": {"(001), with the current along [100]": {"film": {"5 nm": 12.4, "10 nm": 9.41, "20 nm": 7.74}, "line": {"5 nm": 20.4, "10 nm": 13.3, "20 nm": 9.58}}, "(001), with the current at right angles to [100]": {"film": {"5 nm": 14.8, "10 nm": 11.3, "20 nm": 9.42}, "line": {"5 nm": 24.0, "10 nm": 15.8, "20 nm": 11.6}}, "(100), with the current along [001]": {"film": {"5 nm": 18.6, "10 nm": 14.2, "20 nm": 11.8}, "line": {"5 nm": 33.5, "10 nm": 21.2, "20 nm": 15.0}}, "(100), with the current at right angles to [001]": {"film": {"5 nm": 15.0, "10 nm": 11.6, "20 nm": 9.61}, "line": {"5 nm": 24.0, "10 nm": 15.8, "20 nm": 11.6}}, "(010), with the current along [100]": {"film": {"5 nm": 13.7, "10 nm": 10.0, "20 nm": 8.01}, "line": {"5 nm": 20.4, "10 nm": 13.3, "20 nm": 9.58}}, "(010), with the current at right angles to [100]": {"film": {"5 nm": 22.3, "10 nm": 15.8, "20 nm": 12.3}, "line": {"5 nm": 33.5, "10 nm": 21.2, "20 nm": 15.0}}, "(110), with the current along [001]": {"film": {"5 nm": 21.0, "10 nm": 15.2, "20 nm": 12.1}, "line": {"5 nm": 33.6, "10 nm": 21.3, "20 nm": 15.0}}, "(110), with the current at right angles to [001]": {"film": {"5 nm": 16.7, "10 nm": 12.0, "20 nm": 9.39}, "line": {"5 nm": 23.9, "10 nm": 15.5, "20 nm": 11.1}}, "(101), with the current along [010]": {"film": {"5 nm": 16.1, "10 nm": 12.0, "20 nm": 9.72}, "line": {"5 nm": 24.1, "10 nm": 16.0, "20 nm": 11.7}}, "(101), with the current at right angles to [010]": {"film": {"5 nm": 18.9, "10 nm": 13.4, "20 nm": 10.5}, "line": {"5 nm": 29.5, "10 nm": 18.4, "20 nm": 12.9}}, "(011), with the current along [100]": {"film": {"5 nm": 12.9, "10 nm": 9.63, "20 nm": 7.84}, "line": {"5 nm": 20.5, "10 nm": 13.3, "20 nm": 9.57}}, "(011), with the current at right angles to [100]": {"film": {"5 nm": 17.5, "10 nm": 12.9, "20 nm": 10.4}, "line": {"5 nm": 26.6, "10 nm": 17.4, "20 nm": 12.7}}, "(111), with the current along [10-1]": {"film": {"5 nm": 17.4, "10 nm": 12.8, "20 nm": 10.3}, "line": {"5 nm": 29.4, "10 nm": 18.3, "20 nm": 12.8}}, "(111), with the current at right angles to [10-1]": {"film": {"5 nm": 16.0, "10 nm": 11.9, "20 nm": 9.69}, "line": {"5 nm": 26.2, "10 nm": 16.8, "20 nm": 12.0}}}, "mean_resistivity_of_a_10_nm_line": {"range_across_methods_as_percent_of_their_mean": 15.0, "over_copper's_in_the_same_functional": {"r²SCAN": 2.09, "PBEsol": 2.11, "RPBE": 2.25}}, "mean_resistivity_of_a_5_nm_line": {"range_across_methods_as_percent_of_their_mean": 12.0, "over_copper's_in_the_same_functional": {"r²SCAN": 1.83, "PBEsol": 1.85, "RPBE": 1.93}}, "run_times": ["r²SCAN relaxation of the crystal, with a search for lower electronic states, in the DFT code (8 atoms): 816 s on 16 vCPUs (Intel Xeon).", "PBEsol relaxation of the crystal, with a search for lower electronic states, in the DFT code (8 atoms): 103 s on 32 vCPUs (AMD EPYC 9755).", "RPBE relaxation of the crystal, with a search for lower electronic states, in the DFT code (8 atoms): 133 s on 32 vCPUs (AMD EPYC 9755).", "r²SCAN phonons and phonon-limited resistivity, in the DFT code (8 atoms): 132 s on one H100.", "PBEsol phonons and phonon-limited resistivity, in the DFT code (8 atoms): 2,160 s on 32 vCPUs (Intel Xeon).", "RPBE phonons and phonon-limited resistivity, in the DFT code (8 atoms): 2,252 s on 32 vCPUs (Intel Xeon)."]}